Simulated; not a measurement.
{"material": "Hf2Si", "space_group": "I4/mcm (140)", "method": "Plane-wave PAW DFT in our DFT code, on a perfect, fully ordered crystal, which may really be disordered, or stable only at another pressure or temperature. The main method, r²SCAN, relaxed it at 0 K within its space group, and searched its primitive cell for a lower electronic or magnetic state. Its Fermi surface is in r²SCAN, PBEsol, LAK (the meta-GGA of Lebeda, Aschebrock and Kümmel), HSE06 and r²SCAN with spin–orbit coupling, all from that structure and any moments, with no further search. Spin–orbit coupling is left out unless it's named. The interpolated bands were cut into sheets at a row of energies, for a thermal mean at 295 K, and Chambers's formula was summed over the electrons' semiclassical orbits on them, without magnetic breakdown. Except in any section on phonons, the scattering isn't calculated. Every state is assumed to have either the same mean free path λ or the same relaxation time, whose size then cancels from the weak-field Hall coefficient. In r²SCAN with spin–orbit coupling the sheets are the program's coarser ones, since the run with the usual ones failed. The Hall tensors for assumed scattering in r²SCAN with spin–orbit coupling, at 295 K, and any bands' parts of them, come instead from further runs, in which our own code summed the weak-field limit of Chambers's formula over the sheets' triangles, with no orbits. Those sheets were cut at the usual accuracy, though in r²SCAN with spin–orbit coupling without the program's optional refinement.", "definitions": "The Hall tensor R is that of E = (R B) × J, and is negative for electrons. Its mean is a third of its trace. The Hall density is 1/|eR|, from that mean, and counts the carriers only for a single round pocket. ρλ is the resistivity times an equal path, and its mean is that of the mean conductivity. The Hall mobility is the size of the mean R over the mean resistivity, so in an anisotropic metal it mixes directions. It's left out where the anisotropy is extreme, or puts it above the mobility for every choice of axes. The ballistic conductance is per area of the named plane. x lies along a, y in the plane of a and b, and z at right angles to both.", "tests": "Our tests, as shares of a Hall tensor's largest component (or of 0.5e-10 m³/C, if that is more), for assumed scattering: in the main method, finer meshes and sheets moved about 4,000 metals' tensors at 0 K by a median 0.3%, about one in 100 by over 10%, and the worst by 56%. Our own sum over the triangles stands in for the orbits where the usual sheets failed, where ρλ differs over tenfold between directions, or where the tensors at 0 and 295 K lie very far apart. In PBEsol, VASP with BoltzTraP2 repeated 131 cells of up to 8 atoms within a median 2.5% for equal paths and 5% for equal times, though a tenth were over about 20% off, and the worst 73%. The finer settings moved the mean transverse magnetoresistance at 100 T nm by a median 0.3% of itself and up to 20%, where it's over 0.001%. HSE06's k-mesh is twice as coarse as the others', and neither it nor the phonons' meshes were tested.", "lab_check": "Our Hall coefficients missed their lab check, which was fixed beforehand for equal paths. In 15 nonmagnetic compounds at room temperature, two of them silicides and none an aluminide, the main method's differed from the measured ones by a median 59%, with one sign wrong, and 5 of 14 elements' signs were wrong too. For equal times the compounds' differed by 57%, with no sign wrong. With the phonons' own scattering they differed by 39%, with no sign wrong, in the 14 that gave a value. Most of the measurements are of films or were read off figures, and three doubtful ones were left out. Other studies of three of our worst misses, which we looked for only afterwards, differ from those used by up to tenfold and lie nearer to ours, so these figures may overstate our errors up to twofold.", "series": ["The Hf–Si system: Hall coefficients", "Crystals in I4/mcm with 2 Si and 4 X in the primitive cell: Hall coefficients", "Crystals in I4/mcm with 4 Hf and 2 X in the primitive cell: Hall coefficients"], "doubts": ["Some of these results are doubtful; see the notes after them."], "with_the_phonons'_scattering": {"method": "The linearised Boltzmann equation was solved at 295 K, at each functional's own 0 K lattice and without spin–orbit coupling, with harmonic phonons and their couplings from density-functional perturbation theory. It leaves out thermal expansion, anharmonicity, defects and all other scattering. The mean free path is ρλ over the resistivity, averaged over three axes.", "by_method": {"r²SCAN": {"Hall_coefficient_1e-10_m3_C": {"field along a": 2.3, "field along c": 27.8, "mean": 10.8}, "resistivity_uohm_cm": {"along a": 33.3, "along c": 13.5, "mean": 22.4}, "mean_free_path_nm": 9.25, "Hall_mobility_cm2_V_s": 48.0, "cell_lengths_A": [6.557, 6.557, 5.171]}}, "the_resistivity's_lab_check": "This method missed its lab check. At room temperature the main method differed from the measured phonon-limited resistivities of 10 compounds by a factor of 1.6 on average (7 too low). Studies of one compound can differ by 70%. It differed from 16 less certain values, most of which include defects' resistance, by a factor of 1.9 on average (15 too low)."}, "Hall_coefficient_at_295_K_for_assumed_scattering_1e-10_m3_C": {"r²SCAN": {"equal_mean_free_paths": {"field along a": -0.512, "field along c": 15.2, "mean": 4.72}, "equal_relaxation_times": {"field along a": 1.92, "field along c": 23.8, "mean": 9.21}}, "PBEsol": {"equal_mean_free_paths": {"field along a": 0.001, "field along c": 13.0, "mean": 4.34}, "equal_relaxation_times": {"field along a": 1.31, "field along c": 20.9, "mean": 7.85}}, "LAK": {"equal_mean_free_paths": {"field along a": -2.0, "field along c": 17.9, "mean": 4.63}, "equal_relaxation_times": {"field along a": 1.94, "field along c": 25.9, "mean": 9.94}}, "HSE06": {"equal_mean_free_paths": {"field along a": -2.22, "field along c": 18.9, "mean": 4.81}, "equal_relaxation_times": {"field along a": 1.86, "field along c": 27.2, "mean": 10.3}}, "r²SCAN with spin–orbit coupling": {"equal_mean_free_paths": {"field along a": -0.997, "field along c": 15.9, "mean": 4.64}, "equal_relaxation_times": {"field along a": 1.27, "field along c": 24.0, "mean": 8.83}}}, "its_mean_for_equal_paths": {"sign": "All 5 methods with a value have it positive, though they share that assumption.", "range_across_methods_1e-10_m3_C": 0.47, "as_percent_of_their_mean_size": 10.0}, "from_that_mean": {"r²SCAN": {"sign": "as of holes", "Hall_density_1e22_per_cm3": 1.32, "Hall_density_per_atom": 0.245, "Hall_mobility_for_each_nm_of_path_cm2_V_s": 2.32}, "PBEsol": {"sign": "as of holes", "Hall_density_1e22_per_cm3": 1.44, "Hall_density_per_atom": 0.267, "Hall_mobility_for_each_nm_of_path_cm2_V_s": 2.28}, "LAK": {"sign": "as of holes", "Hall_density_1e22_per_cm3": 1.35, "Hall_density_per_atom": 0.25, "Hall_mobility_for_each_nm_of_path_cm2_V_s": 2.18}, "HSE06": {"sign": "as of holes", "Hall_density_1e22_per_cm3": 1.3, "Hall_density_per_atom": 0.241, "Hall_mobility_for_each_nm_of_path_cm2_V_s": 2.22}, "r²SCAN with spin–orbit coupling": {"sign": "as of holes", "Hall_density_1e22_per_cm3": 1.35, "Hall_density_per_atom": 0.249, "Hall_mobility_for_each_nm_of_path_cm2_V_s": 2.23}}, "by_band_in_r²SCAN_for_equal_paths": {"about": "The bands near the Fermi level, upwards in energy, but for those with next to no part. Two that a screw axis sticks together on a face of the zone count as one.", "bands": [{"percent_of_the_conductivity": 0.0, "part_of_the_mean_Hall_coefficient_1e-10_m3_C": 0.006}, {"percent_of_the_conductivity": 10.3, "part_of_the_mean_Hall_coefficient_1e-10_m3_C": 2.9}, {"percent_of_the_conductivity": 35.0, "part_of_the_mean_Hall_coefficient_1e-10_m3_C": 8.22}, {"percent_of_the_conductivity": 54.6, "part_of_the_mean_Hall_coefficient_1e-10_m3_C": -6.41}]}, "magnetoresistance": {"about": "The rise of the resistivity in a field, in % and to no finer than 0.001, for equal paths. It depends only on the field times the path. A mean is over fields and currents along x, y and z. These values have no lab check.", "transverse_mean": {"r²SCAN": {"100 T nm": 2.4, "1000 T nm": 63.0}, "PBEsol": {"100 T nm": 1.9, "1000 T nm": 57.0}, "LAK": {"100 T nm": 2.6, "1000 T nm": 64.0}, "HSE06": {"100 T nm": 2.7, "1000 T nm": 66.0}, "r²SCAN with spin–orbit coupling": {"100 T nm": 2.2, "1000 T nm": 63.0}}, "longitudinal_mean": {"r²SCAN": {"100 T nm": 0.86, "1000 T nm": 15.0}, "PBEsol": {"100 T nm": 0.73, "1000 T nm": 13.0}, "LAK": {"100 T nm": 1.1, "1000 T nm": 17.0}, "HSE06": {"100 T nm": 1.1, "1000 T nm": 17.0}, "r²SCAN with spin–orbit coupling": {"100 T nm": 0.83, "1000 T nm": 15.0}}, "in_r²SCAN_at_100_T_nm": {"field along x": {"current along x": 1.2, "current along y": 2.8, "current along z": 3.4}, "field along y": {"current along x": 2.8, "current along y": 1.2, "current along z": 3.4}, "field along z": {"current along x": 0.85, "current along y": 0.85, "current along z": 0.21}}}, "Fermi_surface": {"r²SCAN": {"rho_lambda_1e-16_ohm_m2": {"along a": 31.6, "along c": 11.9, "mean": 20.4}, "mean_speed_1e5_m_s": 5.37, "ballistic_conductance_1e15_S_m2": {"(001)": 0.505, "(100)": 0.272, "(110)": 0.268, "(101)": 0.445, "(111)": 0.406}}, "PBEsol": {"rho_lambda_1e-16_ohm_m2": {"along a": 29.9, "along c": 11.0, "mean": 19.0}, "mean_speed_1e5_m_s": 4.95, "ballistic_conductance_1e15_S_m2": {"(001)": 0.547, "(100)": 0.29, "(110)": 0.285, "(101)": 0.478, "(111)": 0.434}}, "LAK": {"rho_lambda_1e-16_ohm_m2": {"along a": 33.3, "along c": 12.3, "mean": 21.2}, "mean_speed_1e5_m_s": 5.73, "ballistic_conductance_1e15_S_m2": {"(001)": 0.486, "(100)": 0.261, "(110)": 0.254, "(101)": 0.428, "(111)": 0.391}}, "HSE06": {"rho_lambda_1e-16_ohm_m2": {"along a": 34.8, "along c": 12.3, "mean": 21.6}, "mean_speed_1e5_m_s": 6.34, "ballistic_conductance_1e15_S_m2": {"(001)": 0.483, "(100)": 0.252, "(110)": 0.246, "(101)": 0.423, "(111)": 0.385}}, "r²SCAN with spin–orbit coupling": {"rho_lambda_1e-16_ohm_m2": {"along a": 31.8, "along c": 12.3, "mean": 20.8}, "mean_speed_1e5_m_s": 5.22, "ballistic_conductance_1e15_S_m2": {"(001)": 0.491, "(100)": 0.269, "(110)": 0.265, "(101)": 0.434, "(111)": 0.397}}}, "at_0_K": {"Hall_coefficient_1e-10_m3_C": {"r²SCAN": {"equal_mean_free_paths": {"field along a": 0.123, "field along c": 14.6, "mean": 4.94}, "equal_relaxation_times": {"field along a": 2.05, "field along c": 23.7, "mean": 9.25}}}, "largest_change_of_a_component_with_finer_meshes_and_sheets_in_r²SCAN": {"equal_mean_free_paths": {"1e-10_m3_C": 0.013, "percent_of_the_largest_component": 0.1}, "equal_relaxation_times": {"1e-10_m3_C": 0.01, "percent_of_the_largest_component": 0.0}}}, "copper_calculated_likewise": {"Hall_coefficient_at_295_K_1e-10_m3_C": {"with_the_phonons'_scattering": {"r²SCAN": -0.399, "PBEsol": -0.389, "RPBE": -0.477}, "equal_mean_free_paths": {"r²SCAN": -0.357, "PBEsol": -0.358, "LAK": -0.35, "HSE06": -0.375}, "equal_relaxation_times": {"r²SCAN": -0.452, "PBEsol": -0.453, "LAK": -0.444, "HSE06": -0.472}}, "transverse_magnetoresistance_at_100_T_nm_percent": {"r²SCAN": 0.027, "PBEsol": 0.027, "LAK": 0.027, "HSE06": 0.028}}, "structure_in_r²SCAN": {"conventional_cell": {"lengths_A": [6.5574, 6.5574, 5.1709], "angles_deg": [90.0, 90.0, 90.0]}, "primitive_vectors_A": [[-3.2787, 3.2787, 2.5855], [3.2787, -3.2787, 2.5855], [3.2787, 3.2787, -2.5855]], "fractional_sites": [["Hf", 0.3433, 0.1567, 0.5], ["Hf", 0.8433, 0.3433, 0.1866], ["Hf", 0.6567, 0.8433, 0.5], ["Hf", 0.1567, 0.6567, 0.8134], ["Si", 0.25, 0.25, 0.0], ["Si", 0.75, 0.75, 0.0]]}, "notes_on_the_results": {"doubts": ["For a field along at least one axis, the Hall coefficient's sign depends on the scattering.", "In r²SCAN its ρλ differs 2.7-fold between directions, so a polycrystal's Hall coefficient can lie far from this mean."]}, "run_times": ["r²SCAN relaxation of the crystal, with a search for lower electronic states, in our DFT code (6 atoms): 344 s on 16 vCPUs (AMD EPYC).", "r²SCAN Fermi sheets at 295 K, with their orbits in a magnetic field, in our DFT code (6 atoms): 332 s on 16 vCPUs (Intel Xeon).", "r²SCAN Fermi sheets at 0 K, with their orbits in a magnetic field, in our DFT code, 2 runs (6 atoms): 26 to 65 s each on 16 vCPUs (Intel Xeon).", "PBEsol Fermi sheets at 295 K, with their orbits in a magnetic field, in our DFT code (6 atoms): 406 s on 16 vCPUs (Intel Xeon).", "LAK Fermi sheets at 295 K, with their orbits in a magnetic field, in our DFT code (6 atoms): 187 s on 16 vCPUs (AMD EPYC).", "HSE06 Fermi sheets at 295 K, with their orbits in a magnetic field, in our DFT code (6 atoms): 221 s on 16 vCPUs (Intel Xeon).", "r²SCAN with spin–orbit coupling Fermi sheets at 295 K, with their orbits in a magnetic field, in our DFT code, in which at least one calculation stopped for want of memory: 184 s on 16 vCPUs (Intel Xeon).", "r²SCAN with spin–orbit coupling Fermi sheets at 295 K, with their orbits in a magnetic field, in our DFT code (6 atoms): 88 s on 16 vCPUs (Intel Xeon).", "r²SCAN phonons and their Hall coefficient, in our DFT code (6 atoms): 3,334 s on 32 vCPUs (Intel Xeon).", "r²SCAN with spin–orbit coupling Fermi sheets at 295 K, for the sum over their triangles, in our DFT code (6 atoms): 65 s on 16 vCPUs (AMD EPYC)."]}